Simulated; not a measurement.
{"formula": "Ba3Er2P4S16", "space_group": "Pbcn", "property": "a calculation that gave no result", "of": "a lanthanide's 4f levels, the gap with them, and whether a valence holds", "method": {"name": "r²SCAN+U on the 4f shell, starting from the crystal as relaxed in r²SCAN", "program": "our DFT code", "settings": {"U": 5, "valence": 3}, "in_general": "The crystal is recalculated, unmoved, with U on the 4f electrons, their spins usually parallel, without spin–orbit coupling or multiplets. Gaps are mostly too narrow: at U = 5 eV, EuO gets 0.3 eV in its measured cell, against 0.9 measured (Steeneken, arXiv:1203.6771), and less if relaxed without U. Trivalent ions' 4f levels lie too low against anions' states (empty ones by 1.5–2.5 eV in four oxides), widening Ce³⁺'s gaps. Our DFT code or VASP gives the states and their weights on the 4f shell, and our own scripts steer the shell to its valence and read the levels from those weights.", "caveats": ["Our PAW files hold the 4f electrons of Er in the core, as those of a trivalent ion, so its 4f moments and levels are left out unless a method treats that shell by name."]}, "notes": ["Its times may leave out other runs that it had begun."], "structure": {"cell": {"a": 19.251, "b": 10.324, "c": 12.657}, "sites": [["Ba", "4c", 0, 0.117, 0.25], ["Ba", "8d", 0.2269, 0.2103, 0.6086], ["Er", "8d", 0.0731, 0.3721, 0.8874], ["P", "8d", 0.102, 0.495, 0.14], ["P", "8d", 0.131, 0.0643, 0.9514], ["S", "8d", 0.0159, 0.3881, 0.0984], ["S", "8d", 0.0321, 0.1217, 0.9152], ["S", "8d", 0.068, 0.3209, 0.6706], ["S", "8d", 0.1472, 0.0709, 0.1125], ["S", "8d", 0.1499, 0.1138, 0.3938], ["S", "8d", 0.1512, 0.4339, 0.2701], ["S", "8d", 0.1666, 0.4955, 0.5138], ["S", "8d", 0.191, 0.2106, 0.8854]], "relaxed_in": "r²SCAN", "starting_structure": "a measured one from the Crystallography Open Database"}, "notes_on_the_results": {"notes": ["The calculation needed more memory than a run is given here."]}, "run_times": {"this_calculation": ["Our DFT code, r²SCAN+U ground state, after a search of 4f occupations in PBEsol+U, out of memory (100 atoms, 4 k-points, spin-polarised): 16 min on 32 vCPUs (AMD EPYC)."]}}